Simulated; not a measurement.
{"formula": "Ba3Gd2P4S16", "space_group": "Pbcn", "property": "the gap and the moments in a hybrid functional", "method": {"name": "a hybrid functional, starting from the crystal as relaxed in r²SCAN", "program": "dft", "settings": {"hybrid": "r2SCANh"}, "run_in": "r²SCANh", "as_run": ["The DFT code calculated the crystal as relaxed in r²SCAN, with no atom moved and in its magnetic order, in r²SCANh, which has 10% exact exchange at every range, with the rest of exchange and correlation from r²SCAN."], "in_general": "Bands and any moments are made self-consistent in the hybrid from the ground state's magnetic order, with atoms held and without spin–orbit coupling. The less a crystal screens, the more exact exchange it needs. In our tests against 125 nonmagnetic solids' measured gaps, HSE06 was mostly nearer where PBE0 gave under 5 eV, which averaged 0.5 too wide. PBE0 was nearer above. Beyond 6.5 eV both fell short. The DFT code gives the levels and the moments, and our own scripts find the band edges among them."}, "notes": ["The DFT code calculated the crystal as relaxed in r²SCAN, with no atom moved and in its magnetic order, in r²SCANh, which has 10% exact exchange at every range, with the rest of exchange and correlation from r²SCAN."], "values": {"band_gap_by_r²SCANh_in_eV": 3.36}, "structure": {"cell": {"a": 19.313, "b": 10.374, "c": 12.767}, "sites": [["Ba", "4c", 0, 0.1173, 0.25], ["Ba", "8d", 0.2275, 0.2109, 0.608], ["Gd", "8d", 0.0737, 0.3718, 0.8876], ["P", "8d", 0.1033, 0.4959, 0.1399], ["P", "8d", 0.131, 0.0616, 0.9518], ["S", "8d", 0.0176, 0.3881, 0.1004], ["S", "8d", 0.0323, 0.118, 0.9146], ["S", "8d", 0.0694, 0.32, 0.6686], ["S", "8d", 0.1464, 0.0687, 0.1117], ["S", "8d", 0.1497, 0.1158, 0.3948], ["S", "8d", 0.1526, 0.434, 0.2684], ["S", "8d", 0.1682, 0.4938, 0.5152], ["S", "8d", 0.1922, 0.2058, 0.8872]], "relaxed_in": "r²SCAN", "starting_structure": "a measured one from the Crystallography Open Database"}, "notes_on_the_results": {"notes": ["Band gap (r²SCANh): 3.36 eV, indirect, from Γ to a point near k = (0.08, 0.25, 0.17). At their nearest, the two edges' k-points lie 0.17 Å⁻¹ apart. The least direct gap is 3.40 eV, at Γ. r²SCAN's own gap is 2.59 eV, and direct. Here k is in the reciprocal axes of the conventional cell.", "Moments in r²SCANh: Gd 7.00 (6.98 before) μB, with a net moment of 0.00 μB per formula unit."]}, "run_times": {"this_calculation": ["r²SCANh single point with band energies (100 atoms, 2 k-points, bands at 1 k-point, spin-polarised): 5.5 min on 32 vCPUs (AMD EPYC)."]}}